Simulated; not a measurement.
{"formula": "CuZn2(PO4)2", "space_group": "P-1", "property": "phonon spectrum", "method": {"name": "harmonic phonons by finite displacements in r²SCAN", "program": "The DFT code for the forces and phonopy 4.13 for the interpolation, with our own scripts for the force constants and sums", "known_error": "In our tests of r²SCAN on magnetic insulators, mostly with a U, the highest optical frequency at Γ, without any longitudinal shift, was typically 1% from the measured one and at worst 35% (17 crystals), and the entropy, which lacks the spins' part, up to 22% too low (4)."}, "notes": ["The force constants are from frozen waves at 8 distinct wavevectors, on a superlattice that is at least 9 Å across.", "The LO–TO splitting is from Born charges and ε∞ found by perturbation theory with PBEsol+U, on the crystal as relaxed in PBEsol+U, with a U of 7 eV on Cu, so the longitudinal modes and the highest frequency are less sure than the rest.", "The optical frequencies at Γ are without the shift of the longitudinal modes.", "On a superlattice under 10 Å across the displacements may be off by 5% or more, since it has few of the long waves on which they rest.", "The sums over the modes are given whether or not the crystal survives to each temperature, and leave out anharmonicity, thermal expansion and the spins' part.", "An instability between the calculated wavevectors could be missed, as could a weak one to a uniform strain.", "The Debye temperature is that of a Debye spectrum with the same mean frequency, and can lie far from the usual one, which rests on the sound waves.", "The dispersion's lines are in the reciprocal axes of the conventional cell, and run from Γ up to the wave that doubles the primitive cell. A point with * is interpolated, which is least sure for the lowest branches, and can make a real mode imaginary. At ζ = 0 the longitudinal modes have their shift for that direction. On a superlattice under 10 Å across, a low mode with * can be off by half or more, as one was in our test of HfVGe.", "Wavevectors q are in the reciprocal axes of the conventional cell.", "The remaining notes are on the crystal's structure and ground state.", "r²SCAN can choose the wrong magnetic order, or give one to a crystal that really has none."], "caution": "The crystal's structure or ground state is in some doubt; see the notes after the results.", "structure": {"cell": {"a": 4.861, "b": 5.207, "c": 6.483, "alpha": 71.48, "beta": 86.68, "gamma": 67.84}, "sites": [["Cu", "1a", 0, 0, 0], ["Zn", "2i", 0.2816, 0.2492, 0.3092], ["P", "2i", 0.3579, 0.3556, 0.7742], ["O", "2i", 0.1452, 0.6662, 0.6593], ["O", "2i", 0.2338, 0.225, 0.9916], ["O", "2i", 0.3358, 0.6379, 0.1727], ["O", "2i", 0.401, 0.1556, 0.633]], "relaxed_in": "r²SCAN", "starting_structure": "a calculated one from the Open Quantum Materials Database"}, "values": {"has_imaginary_modes": false, "highest_frequency_cm-1": 1173, "optical_frequencies_at_gamma_cm-1": [110, 124, 124, 158, 162, 187, 187, 198, 203, 227, 244, 262, 269, 270, 337, 361, 397, 414, 416, 431, 471, 524, 555, 571, 609, 610, 621, 621, 931, 932, 962, 963, 977, 1039, 1091, 1093], "highest_longitudinal_frequency_at_gamma_cm-1": 1160, "frequencies_at_zone_boundary_cm-1": {"q = (0, 0, 1/2)": [59, 79, 96, 102, 112, 140, 150, 170, 190, 197, 201, 225, 232, 243, 251, 259, 265, 332, 370, 389, 406, 410, 451, 494, 520, 559, 560, 607, 618, 624, 645, 927, 936, 956, 975, 1029, 1054, 1097, 1112], "q = (0, 1/2, 0)": [79, 100, 101, 116, 124, 142, 164, 169, 177, 195, 198, 220, 224, 243, 259, 264, 281, 333, 374, 386, 398, 417, 431, 487, 513, 551, 576, 596, 629, 631, 635, 929, 937, 960, 968, 986, 1036, 1081, 1173], "q = (1/2, 0, 1/2)": [83, 114, 119, 128, 130, 138, 162, 164, 188, 194, 208, 210, 215, 220, 261, 266, 294, 310, 353, 359, 408, 418, 456, 506, 514, 552, 565, 603, 624, 630, 637, 937, 941, 956, 982, 1015, 1034, 1119, 1125], "q = (1/2, 1/2, 0)": [84, 100, 109, 113, 126, 143, 160, 177, 184, 187, 208, 215, 219, 223, 257, 264, 293, 342, 357, 364, 395, 400, 452, 503, 511, 551, 571, 604, 615, 634, 638, 933, 938, 981, 982, 1021, 1044, 1095, 1109], "q = (1/2, 0, 0)": [86, 88, 104, 113, 131, 138, 156, 179, 192, 201, 206, 212, 224, 234, 257, 267, 293, 326, 347, 351, 407, 426, 446, 487, 524, 569, 570, 595, 618, 625, 640, 936, 938, 968, 976, 1020, 1028, 1119, 1125], "q = (0, 1/2, 1/2)": [87, 102, 116, 124, 125, 141, 152, 175, 186, 189, 208, 210, 235, 236, 256, 264, 280, 346, 358, 375, 410, 416, 427, 487, 513, 561, 566, 605, 607, 635, 641, 931, 935, 962, 964, 976, 1029, 1114, 1155], "q = (1/2, 1/2, 1/2)": [91, 113, 114, 125, 134, 143, 153, 179, 182, 185, 197, 210, 231, 235, 235, 250, 302, 345, 361, 362, 389, 412, 448, 498, 521, 552, 572, 597, 608, 625, 650, 938, 940, 962, 984, 1012, 1065, 1095, 1105]}, "dispersion_cm-1": {"(ζ, 0, 0)": {"ζ = 0": [0, 0, 0, 110, 124, 124, 159, 162, 187, 188, 199, 203, 229, 262, 265, 269, 272, 337, 380, 397, 414, 428, 431, 471, 525, 569, 571, 609, 612, 621, 631, 932, 937, 962, 974, 1018, 1039, 1091, 1136], "ζ = 1/4*": [56, 63, 103, 115, 131, 137, 149, 158, 172, 196, 203, 217, 228, 251, 264, 266, 274, 330, 367, 377, 410, 426, 437, 477, 526, 567, 572, 608, 611, 629, 632, 935, 938, 965, 975, 1013, 1041, 1099, 1134], "ζ = 1/2": [86, 88, 104, 113, 131, 138, 156, 179, 192, 201, 206, 212, 224, 234, 257, 267, 293, 326, 347, 351, 407, 426, 446, 487, 524, 569, 570, 595, 618, 625, 640, 936, 938, 968, 976, 1020, 1028, 1119, 1125]}, "(0, ζ, 0)": {"ζ = 0": [0, 0, 0, 110, 124, 125, 158, 162, 187, 188, 203, 215, 228, 261, 262, 269, 277, 337, 365, 402, 414, 424, 431, 471, 524, 564, 571, 609, 621, 621, 636, 932, 932, 962, 968, 977, 1039, 1091, 1156], "ζ = 1/4*": [51, 61, 93, 113, 126, 132, 144, 172, 182, 193, 201, 220, 228, 250, 259, 264, 282, 335, 369, 396, 405, 418, 433, 477, 521, 557, 574, 600, 624, 628, 637, 930, 935, 960, 968, 980, 1040, 1085, 1165], "ζ = 1/2": [79, 100, 101, 116, 124, 142, 164, 169, 177, 195, 198, 220, 224, 243, 259, 264, 281, 333, 374, 386, 398, 417, 431, 487, 513, 551, 576, 596, 629, 631, 635, 929, 937, 960, 968, 986, 1036, 1081, 1173]}, "(0, 0, ζ)": {"ζ = 0": [0, 0, 0, 110, 124, 126, 162, 176, 187, 189, 198, 203, 242, 262, 263, 269, 289, 337, 362, 397, 414, 419, 431, 471, 530, 558, 571, 609, 615, 621, 639, 931, 932, 962, 964, 1039, 1048, 1091, 1111], "ζ = 1/4*": [36, 47, 72, 110, 120, 123, 165, 169, 185, 193, 199, 215, 239, 252, 259, 267, 273, 335, 366, 393, 406, 415, 444, 481, 527, 556, 568, 608, 616, 623, 642, 929, 935, 958, 971, 1033, 1052, 1094, 1112], "ζ = 1/2": [59, 79, 96, 102, 112, 140, 150, 170, 190, 197, 201, 225, 232, 243, 251, 259, 265, 332, 370, 389, 406, 410, 451, 494, 520, 559, 560, 607, 618, 624, 645, 927, 936, 956, 975, 1029, 1054, 1097, 1112]}}, "density_of_states": {"bin_width_cm-1": 100, "percent_of_modes": [5, 21, 17, 9, 9, 9, 10, 0, 0, 11, 6, 4]}, "mean_frequency_cm-1": 464, "mean_frequency_by_element_cm-1": {"Cu": 208, "Zn": 175, "P": 637, "O": 524}, "debye_temperature_of_the_mean_frequency_K": 889, "widest_gap_cm-1": 274, "branch_groups": [{"branches": 17, "range_cm-1": [0, 302], "kinetic_energy_percent": {"O": 43, "Zn": 32, "Cu": 15}}, {"branches": 6, "range_cm-1": [310, 456], "kinetic_energy_percent": {"O": 76, "P": 12}}, {"branches": 2, "range_cm-1": [470, 533], "kinetic_energy_percent": {"O": 89}}, {"branches": 2, "range_cm-1": [545, 576], "kinetic_energy_percent": {"O": 78, "P": 21}}, {"branches": 4, "range_cm-1": [595, 653], "kinetic_energy_percent": {"O": 82, "P": 15}}, {"branches": 2, "range_cm-1": [927, 942], "kinetic_energy_percent": {"O": 91}}, {"branches": 6, "range_cm-1": [956, 1173], "kinetic_energy_percent": {"O": 61, "P": 38}}], "zero_point_energy_meV_per_atom": 86.2, "vibrational_free_energy_meV_per_atom": {"50 K": 86, "100 K": 85, "200 K": 77, "298 K": 62, "600 K": -14, "1000 K": -168}, "vibrational_entropy_J_per_K_mol_atoms": {"50 K": 1.0, "100 K": 4.2, "200 K": 11.2, "298 K": 17.1, "600 K": 30.8, "1000 K": 42.5}, "isochoric_heat_capacity_J_per_K_mol_atoms": {"50 K": 2.5, "100 K": 7.1, "200 K": 13.1, "298 K": 16.8, "600 K": 21.8, "1000 K": 23.7}, "isochoric_specific_heat_at_298_K_J_per_g_K": 0.568, "mean_on_site_force_constant_N_per_m": {"Cu": 222, "Zn": 153, "P": 980, "O": 346}, "rms_displacement_along_one_axis_at_298_K_Å": {"Cu": 0.082, "Zn": 0.086, "P": 0.07, "O": 0.089}, "rms_displacement_along_one_axis_at_0_K_Å": {"Cu": 0.042, "Zn": 0.043, "P": 0.039, "O": 0.056}, "rms_displacement_by_axis_at_298_K_Å": {"Cu": {"a": 0.067, "b": 0.079, "c": 0.098}, "Zn": {"a": 0.086, "b": 0.086, "c": 0.088}, "P": {"a": 0.064, "b": 0.071, "c": 0.074}, "O": {"a": 0.085, "b": 0.089, "c": 0.096}}}, "ground_state": {"method": "r²SCAN", "program": "dft", "energy_above_hull_meV_per_atom": 0, "magnetic_order": "antiferromagnetic", "kind_of_order_is_decided_in_this_method": false}, "notes_on_the_results": {"notes": ["The zone's boundary is listed only where a wave doubles the cell. The softest mode there has 40% of its kinetic energy on Zn, 27% on O, 20% on Cu and 13% on P.", "The forces are those of its calculated antiferromagnetic order at 0 K.", "The remaining notes are on the crystal's structure and ground state.", "The magnetic order is undecided, since the lowest states are too close to rank with confidence.", "The gap depends on the order: in r²SCAN and on the same k-points, another state, with a net moment of 1.0 μB per formula unit, has a gap that is 0.11 eV narrower.", "Without a U, the gap in r²SCAN of a compound with moments on an open d shell can be several times too narrow."]}, "run_times": {"this_property": ["r²SCAN single point, 190 runs (spin-polarised): from 15 s (26 atoms, 96 k-points) to 54 s (52 atoms, 48 k-points) on 16 vCPUs (AMD EPYC), summing to 1.8 h.", "PBEsol+U single point, 3 runs (26 atoms, spin-polarised): from 7 s (36 k-points) to 20 s (150 k-points) on 16 vCPUs (AMD EPYC), summing to 35 s.", "PBEsol+U search for the lowest filling of the orbitals (26 atoms, 12 k-points, spin-polarised, light settings): 19 s on 4 vCPUs (AMD EPYC).", "PBEsol+U relaxation (26 atoms, 36 k-points, spin-polarised, 7 steps): 18 s on 16 vCPUs (AMD EPYC).", "PBEsol+U single point with band energies, 3 runs (26 atoms, 150 k-points, spin-polarised): from 22 s (bands at 15 k-points) to 46 s (bands at 156 k-points) on 16 vCPUs (AMD EPYC), summing to 97 s.", "PBEsol+U DFPT permittivity and Born charges with their ground state (26 atoms, 64 k-points, further k-points of its own for the field's response, spin-polarised): 53 s on 16 vCPUs (AMD EPYC).", "phonopy, phonon spectrum and thermal properties from given force constants (13 atoms): 7 s on 4 vCPUs (AMD EPYC).", "phonopy, phonon density of states from given force constants (13 atoms): 4 s on 4 vCPUs (AMD EPYC).", "phonopy, phonon dispersion from given force constants (13 atoms): 2 s on 4 vCPUs (AMD EPYC).", "Together these used 29 vCPU-hours."]}}